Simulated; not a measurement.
{"formula": "C6H8N2NiO4S", "space_group": "Cmcm", "property": "infrared spectrum", "method": {"name": "r²SCAN+rVV10, from the harmonic vibrations at Γ and the Born charges, with those charges from Berry phases, and with the electronic permittivity in HSE06", "program": "dft", "known_error": "In our tests of r²SCAN on 200 measured infrared and Raman lines of 41 crystals, half of the frequencies were within 1.6% and nine in ten within 7%, soft ones worst, but no intensity was compared with a measurement; none of those tests was on a magnet."}, "notes": ["In our tests HSE06's electronic permittivity was 5% below the measured one in MnO, and 7 to 25% below PBEsol+U's in four oxides.", "By symmetry, the optical modes are 19Ag + 16B1g + 13B2g + 18B3g, seen in Raman spectra alone; 17B1u + 18B2u + 15B3u, seen in infrared spectra alone; and 13Au, seen in neither.", "Only a few kinds of bond are examined in naming a mode's motion, so it may also stretch others.", "The magnetic order has less symmetry than the atoms, and the modes are averaged over its domains, so any splitting that it causes is left out.", "The lines are at their harmonic, transverse frequencies. Stability away from Γ wasn't calculated. Intensities are areas, averaged over directions and for a mole of the formula as it's written. A relative one has the largest as 100, and is null where symmetry forbids the line. Brackets give the direction of the field that is absorbed. Only the main shares of the kinetic energy are given.", "Harmonic stretches of bonds to H lie several per cent above the real ones.", "The remaining notes are on the crystal's structure and ground state.", "Without a U, the gap in r²SCAN+rVV10 of a compound with moments on an open d shell can be several times too narrow.", "r²SCAN+rVV10 can choose the wrong magnetic order, or give one to a crystal that really has none."], "caution": "Some of these results are doubtful; see the notes after them.", "values": {"infrared_active_lines": 50, "strongest_line_cm-1": 1064, "its_intensity_km_per_mol": 1003, "total_intensity_km_per_mol": 6644, "highest_polar_longitudinal_frequency_cm-1": 3501, "lines": [{"frequency_cm-1": 27, "symmetry": "B1g", "relative_intensity": null, "raman_active": true, "kinetic_energy": "Ni 29%, O 23%, N 19%"}, {"frequency_cm-1": 57, "symmetry": "Ag", "relative_intensity": null, "raman_active": true, "kinetic_energy": "Ni 34%, O 34%, S 17%"}, {"frequency_cm-1": 89, "symmetry": "B1g", "relative_intensity": null, "raman_active": true, "kinetic_energy": "O 58%"}, {"frequency_cm-1": 89, "symmetry": "B3g", "relative_intensity": null, "raman_active": true, "kinetic_energy": "O 41%, Ni 27%, S 21%", "motion": "shifts SO₄ groups"}, {"frequency_cm-1": 95, "symmetry": "Au", "relative_intensity": null, "raman_active": false, "kinetic_energy": "C 74%, N 18%", "motion": "shifts C₆H₈N₂ groups"}, {"frequency_cm-1": 97, "symmetry": "B3u (∥ a)", "relative_intensity": 4, "raman_active": false, "kinetic_energy": "O 46%, C 30%"}, {"frequency_cm-1": 99, "symmetry": "B1u (∥ c)", "relative_intensity": 0, "raman_active": false, "kinetic_energy": "C 82%", "motion": "shifts C₆H₈N₂ groups"}, {"frequency_cm-1": 119, "symmetry": "B2g", "relative_intensity": null, "raman_active": true, "kinetic_energy": "N 35%, C 32%, H 18%", "motion": "turns C₆H₈N₂ groups"}, {"frequency_cm-1": 133, "symmetry": "B2u (∥ b)", "relative_intensity": 0, "raman_active": false, "kinetic_energy": "C 60%"}, {"frequency_cm-1": 155, "symmetry": "Au", "relative_intensity": null, "raman_active": false, "kinetic_energy": "O 99%", "motion": "turns SO₄ groups"}, {"frequency_cm-1": 155, "symmetry": "B1u (∥ c)", "relative_intensity": 4, "raman_active": false, "kinetic_energy": "O 38%, C 30%, S 21%", "motion": "shifts SO₄ groups"}, {"frequency_cm-1": 157, "symmetry": "B2u (∥ b)", "relative_intensity": 0, "raman_active": false, "kinetic_energy": "C 74%, N 18%", "motion": "shifts C₆H₈N₂ groups"}, {"frequency_cm-1": 160, "symmetry": "B1g", "relative_intensity": null, "raman_active": true, "kinetic_energy": "C 77%, H 21%", "motion": "turns C₆H₈N₂ groups"}, {"frequency_cm-1": 161, "symmetry": "B2g", "relative_intensity": null, "raman_active": true, "kinetic_energy": "O 71%, C 15%", "motion": "turns SO₄ groups"}, {"frequency_cm-1": 162, "symmetry": "B2g", "relative_intensity": null, "raman_active": true, "kinetic_energy": "C 68%, H 19%", "motion": "turns C₆H₈N₂ groups"}, {"frequency_cm-1": 170, "symmetry": "B3u (∥ a)", "relative_intensity": 3, "raman_active": false, "kinetic_energy": "O 40%, Ni 39%, C 18%"}, {"frequency_cm-1": 177, "symmetry": "B3g", "relative_intensity": null, "raman_active": true, "kinetic_energy": "O 98%", "motion": "turns SO₄ groups"}, {"frequency_cm-1": 177, "symmetry": "B1u (∥ c)", "relative_intensity": 0, "raman_active": false, "kinetic_energy": "O 98%", "motion": "turns SO₄ groups"}, {"frequency_cm-1": 190, "symmetry": "B3g", "relative_intensity": null, "raman_active": true, "kinetic_energy": "Ni 39%, O 23%, S 16%"}, {"frequency_cm-1": 197, "symmetry": "B1g", "relative_intensity": null, "raman_active": true, "kinetic_energy": "Ni 38%, O 27%"}, {"frequency_cm-1": 216, "symmetry": "B1u (∥ c)", "relative_intensity": 3, "raman_active": false, "kinetic_energy": "Ni 62%, C 21%"}, {"frequency_cm-1": 219, "symmetry": "Ag", "relative_intensity": null, "raman_active": true, "kinetic_energy": "Ni 41%, O 36%"}, {"frequency_cm-1": 221, "symmetry": "B2u (∥ b)", "relative_intensity": 19, "raman_active": false, "kinetic_energy": "Ni 50%, O 33%", "motion": "stretches Ni–O"}, {"frequency_cm-1": 298, "symmetry": "Ag", "relative_intensity": null, "raman_active": true, "kinetic_energy": "C 57%, Ni 19%, N 18%", "motion": "turns C₆H₈N₂ groups"}, {"frequency_cm-1": 301, "symmetry": "B3g", "relative_intensity": null, "raman_active": true, "kinetic_energy": "C 45%, Ni 29%, N 20%"}, {"frequency_cm-1": 307, "symmetry": "B3u (∥ a)", "relative_intensity": 0, "raman_active": false, "kinetic_energy": "Ni 26%, O 22%, H 21%"}, {"frequency_cm-1": 327, "symmetry": "Au", "relative_intensity": null, "raman_active": false, "kinetic_energy": "H 41%, N 41%, C 17%", "motion": "bends C₆H₈N₂ groups"}, {"frequency_cm-1": 327, "symmetry": "B1g", "relative_intensity": null, "raman_active": true, "kinetic_energy": "O 56%, Ni 30%", "motion": "stretches Ni–O"}, {"frequency_cm-1": 351, "symmetry": "B3u (∥ a)", "relative_intensity": 18, "raman_active": false, "kinetic_energy": "O 36%, N 24%, H 21%"}, {"frequency_cm-1": 385, "symmetry": "B1u (∥ c)", "relative_intensity": 3, "raman_active": false, "kinetic_energy": "N 65%", "motion": "bends C₆H₈N₂ groups"}, {"frequency_cm-1": 391, "symmetry": "B2g", "relative_intensity": null, "raman_active": true, "kinetic_energy": "O 84%", "motion": "bends SO₄ groups"}, {"frequency_cm-1": 393, "symmetry": "Au", "relative_intensity": null, "raman_active": false, "kinetic_energy": "O 98%", "motion": "bends SO₄ groups"}, {"frequency_cm-1": 404, "symmetry": "B2u (∥ b)", "relative_intensity": 2, "raman_active": false, "kinetic_energy": "N 60%, C 17%", "motion": "bends C₆H₈N₂ groups"}, {"frequency_cm-1": 407, "symmetry": "B2g", "relative_intensity": null, "raman_active": true, "kinetic_energy": "C 38%, H 34%", "motion": "bends C₆H₈N₂ groups"}, {"frequency_cm-1": 407, "symmetry": "B1g", "relative_intensity": null, "raman_active": true, "kinetic_energy": "H 41%, C 40%", "motion": "bends C₆H₈N₂ groups"}, {"frequency_cm-1": 419, "symmetry": "Au", "relative_intensity": null, "raman_active": false, "kinetic_energy": "C 74%, H 26%", "motion": "bends C₆H₈N₂ groups"}, {"frequency_cm-1": 420, "symmetry": "B3u (∥ a)", "relative_intensity": 0, "raman_active": false, "kinetic_energy": "C 73%, H 26%", "motion": "bends C₆H₈N₂ groups"}, {"frequency_cm-1": 476, "symmetry": "B3g", "relative_intensity": null, "raman_active": true, "kinetic_energy": "N 48%, C 38%", "motion": "bends C₆H₈N₂ groups"}, {"frequency_cm-1": 493, "symmetry": "Ag", "relative_intensity": null, "raman_active": true, "kinetic_energy": "N 40%, C 27%, O 20%", "motion": "bends C₆H₈N₂ groups"}, {"frequency_cm-1": 495, "symmetry": "B3g", "relative_intensity": null, "raman_active": true, "kinetic_energy": "N 52%, C 36%", "motion": "bends C₆H₈N₂ groups"}, {"frequency_cm-1": 499, "symmetry": "B2u (∥ b)", "relative_intensity": 2, "raman_active": false, "kinetic_energy": "O 99%", "motion": "bends SO₄ groups"}, {"frequency_cm-1": 500, "symmetry": "Ag", "relative_intensity": null, "raman_active": true, "kinetic_energy": "O 63%, N 20%", "motion": "bends SO₄ groups"}, {"frequency_cm-1": 504, "symmetry": "Ag", "relative_intensity": null, "raman_active": true, "kinetic_energy": "N 42%, C 34%, O 17%", "motion": "bends C₆H₈N₂ groups"}, {"frequency_cm-1": 550, "symmetry": "B1u (∥ c)", "relative_intensity": 2, "raman_active": false, "kinetic_energy": "C 53%, H 38%", "motion": "bends C₆H₈N₂ groups"}, {"frequency_cm-1": 556, "symmetry": "B2u (∥ b)", "relative_intensity": 1, "raman_active": false, "kinetic_energy": "C 50%, H 36%", "motion": "bends C₆H₈N₂ groups"}, {"frequency_cm-1": 574, "symmetry": "B1u (∥ c)", "relative_intensity": 12, "raman_active": false, "kinetic_energy": "O 79%, S 20%", "motion": "bends SO₄ groups"}, {"frequency_cm-1": 577, "symmetry": "B3u (∥ a)", "relative_intensity": 13, "raman_active": false, "kinetic_energy": "O 68%, S 25%", "motion": "bends SO₄ groups"}, {"frequency_cm-1": 578, "symmetry": "B1g", "relative_intensity": null, "raman_active": true, "kinetic_energy": "O 67%, S 24%", "motion": "bends SO₄ groups"}, {"frequency_cm-1": 581, "symmetry": "B3g", "relative_intensity": null, "raman_active": true, "kinetic_energy": "O 81%, S 18%", "motion": "bends SO₄ groups"}, {"frequency_cm-1": 646, "symmetry": "B2g", "relative_intensity": null, "raman_active": true, "kinetic_energy": "C 82%, H 18%", "motion": "bends C₆H₈N₂ groups"}, {"frequency_cm-1": 649, "symmetry": "B1g", "relative_intensity": null, "raman_active": true, "kinetic_energy": "C 85%", "motion": "bends C₆H₈N₂ groups"}, {"frequency_cm-1": 651, "symmetry": "Ag", "relative_intensity": null, "raman_active": true, "kinetic_energy": "O 73%, S 26%", "motion": "bends SO₄ groups"}, {"frequency_cm-1": 652, "symmetry": "B2u (∥ b)", "relative_intensity": 24, "raman_active": false, "kinetic_energy": "O 72%, S 26%", "motion": "bends SO₄ groups"}, {"frequency_cm-1": 693, "symmetry": "Au", "relative_intensity": null, "raman_active": false, "kinetic_energy": "H 74%, N 23%", "motion": "bends C₆H₈N₂ groups"}, {"frequency_cm-1": 701, "symmetry": "B2g", "relative_intensity": null, "raman_active": true, "kinetic_energy": "H 62%, N 25%", "motion": "bends C₆H₈N₂ groups"}, {"frequency_cm-1": 712, "symmetry": "B3u (∥ a)", "relative_intensity": 14, "raman_active": false, "kinetic_energy": "H 67%, N 21%", "motion": "bends C₆H₈N₂ groups"}, {"frequency_cm-1": 717, "symmetry": "B1g", "relative_intensity": null, "raman_active": true, "kinetic_energy": "H 61%, N 23%", "motion": "bends C₆H₈N₂ groups"}, {"frequency_cm-1": 742, "symmetry": "B3g", "relative_intensity": null, "raman_active": true, "kinetic_energy": "C 83%, H 17%", "motion": "bends C₆H₈N₂ groups"}, {"frequency_cm-1": 744, "symmetry": "Ag", "relative_intensity": null, "raman_active": true, "kinetic_energy": "C 82%, H 16%", "motion": "bends C₆H₈N₂ groups"}, {"frequency_cm-1": 766, "symmetry": "B1u (∥ c)", "relative_intensity": 7, "raman_active": false, "kinetic_energy": "N 51%, C 35%", "motion": "bends C₆H₈N₂ groups"}, {"frequency_cm-1": 776, "symmetry": "B2u (∥ b)", "relative_intensity": 0, "raman_active": false, "kinetic_energy": "N 50%, C 36%", "motion": "bends C₆H₈N₂ groups"}, {"frequency_cm-1": 832, "symmetry": "B2g", "relative_intensity": null, "raman_active": true, "kinetic_energy": "H 78%, C 21%", "motion": "bends C₆H₈N₂ groups"}, {"frequency_cm-1": 832, "symmetry": "B1g", "relative_intensity": null, "raman_active": true, "kinetic_energy": "H 78%, C 21%", "motion": "bends C₆H₈N₂ groups"}, {"frequency_cm-1": 857, "symmetry": "B3g", "relative_intensity": null, "raman_active": true, "kinetic_energy": "C 72%, N 18%"}, {"frequency_cm-1": 860, "symmetry": "Ag", "relative_intensity": null, "raman_active": true, "kinetic_energy": "C 71%, N 18%"}, {"frequency_cm-1": 866, "symmetry": "B1u (∥ c)", "relative_intensity": 0, "raman_active": false, "kinetic_energy": "H 62%, C 37%", "motion": "bends C₆H₈N₂ groups"}, {"frequency_cm-1": 868, "symmetry": "B2u (∥ b)", "relative_intensity": 10, "raman_active": false, "kinetic_energy": "H 61%, C 38%", "motion": "bends C₆H₈N₂ groups"}, {"frequency_cm-1": 966, "symmetry": "B3g", "relative_intensity": null, "raman_active": true, "kinetic_energy": "H 79%, C 21%", "motion": "bends C₆H₈N₂ groups"}, {"frequency_cm-1": 967, "symmetry": "Ag", "relative_intensity": null, "raman_active": true, "kinetic_energy": "H 78%, C 21%", "motion": "bends C₆H₈N₂ groups"}, {"frequency_cm-1": 970, "symmetry": "B3u (∥ a)", "relative_intensity": 1, "raman_active": false, "kinetic_energy": "H 73%, C 26%", "motion": "bends C₆H₈N₂ groups"}, {"frequency_cm-1": 970, "symmetry": "Au", "relative_intensity": null, "raman_active": false, "kinetic_energy": "H 74%, C 26%", "motion": "bends C₆H₈N₂ groups"}, {"frequency_cm-1": 980, "symmetry": "B2u (∥ b)", "relative_intensity": 0, "raman_active": false, "kinetic_energy": "O 99%", "motion": "stretches S–O symmetrically"}, {"frequency_cm-1": 980, "symmetry": "Ag", "relative_intensity": null, "raman_active": true, "kinetic_energy": "O 98%", "motion": "stretches S–O symmetrically"}, {"frequency_cm-1": 1048, "symmetry": "B1u (∥ c)", "relative_intensity": 31, "raman_active": false, "kinetic_energy": "H 49%, C 46%", "motion": "bends C₆H₈N₂ groups"}, {"frequency_cm-1": 1052, "symmetry": "B2u (∥ b)", "relative_intensity": 0, "raman_active": false, "kinetic_energy": "C 67%, H 32%", "motion": "bends C₆H₈N₂ groups"}, {"frequency_cm-1": 1064, "symmetry": "B1u (∥ c)", "relative_intensity": 100, "raman_active": false, "kinetic_energy": "H 51%, C 31%", "motion": "bends C₆H₈N₂ groups"}, {"frequency_cm-1": 1075, "symmetry": "B3u (∥ a)", "relative_intensity": 92, "raman_active": false, "kinetic_energy": "O 47%, S 38%", "motion": "stretches S–O antisymmetrically"}, {"frequency_cm-1": 1077, "symmetry": "B1g", "relative_intensity": null, "raman_active": true, "kinetic_energy": "O 53%, S 42%", "motion": "stretches S–O antisymmetrically"}, {"frequency_cm-1": 1078, "symmetry": "B3g", "relative_intensity": null, "raman_active": true, "kinetic_energy": "H 66%", "motion": "bends C₆H₈N₂ groups"}, {"frequency_cm-1": 1088, "symmetry": "Ag", "relative_intensity": null, "raman_active": true, "kinetic_energy": "H 35%, O 31%, S 23%"}, {"frequency_cm-1": 1091, "symmetry": "B2u (∥ b)", "relative_intensity": 70, "raman_active": false, "kinetic_energy": "O 38%, S 28%, H 24%", "motion": "stretches S–O antisymmetrically"}, {"frequency_cm-1": 1092, "symmetry": "B1u (∥ c)", "relative_intensity": 21, "raman_active": false, "kinetic_energy": "O 51%, S 39%", "motion": "stretches S–O antisymmetrically"}, {"frequency_cm-1": 1097, "symmetry": "Au", "relative_intensity": null, "raman_active": false, "kinetic_energy": "H 68%, C 31%", "motion": "bends C₆H₈N₂ groups"}, {"frequency_cm-1": 1104, "symmetry": "B3u (∥ a)", "relative_intensity": 18, "raman_active": false, "kinetic_energy": "H 60%, C 28%", "motion": "bends C₆H₈N₂ groups"}, {"frequency_cm-1": 1114, "symmetry": "B3g", "relative_intensity": null, "raman_active": true, "kinetic_energy": "O 48%, S 37%", "motion": "stretches S–O antisymmetrically"}, {"frequency_cm-1": 1122, "symmetry": "Ag", "relative_intensity": null, "raman_active": true, "kinetic_energy": "H 44%, O 26%, S 19%"}, {"frequency_cm-1": 1127, "symmetry": "B2u (∥ b)", "relative_intensity": 39, "raman_active": false, "kinetic_energy": "H 53%, O 19%", "motion": "bends C₆H₈N₂ groups"}, {"frequency_cm-1": 1150, "symmetry": "B2g", "relative_intensity": null, "raman_active": true, "kinetic_energy": "H 87%", "motion": "bends C₆H₈N₂ groups"}, {"frequency_cm-1": 1150, "symmetry": "Au", "relative_intensity": null, "raman_active": false, "kinetic_energy": "H 87%", "motion": "bends C₆H₈N₂ groups"}, {"frequency_cm-1": 1158, "symmetry": "B3u (∥ a)", "relative_intensity": 0, "raman_active": false, "kinetic_energy": "H 84%", "motion": "bends C₆H₈N₂ groups"}, {"frequency_cm-1": 1163, "symmetry": "B1g", "relative_intensity": null, "raman_active": true, "kinetic_energy": "H 84%", "motion": "bends C₆H₈N₂ groups"}, {"frequency_cm-1": 1212, "symmetry": "B3g", "relative_intensity": null, "raman_active": true, "kinetic_energy": "H 87%", "motion": "bends C₆H₈N₂ groups"}, {"frequency_cm-1": 1213, "symmetry": "Ag", "relative_intensity": null, "raman_active": true, "kinetic_energy": "H 87%", "motion": "bends C₆H₈N₂ groups"}, {"frequency_cm-1": 1249, "symmetry": "B1u (∥ c)", "relative_intensity": 2, "raman_active": false, "kinetic_energy": "C 50%, H 41%"}, {"frequency_cm-1": 1252, "symmetry": "B2u (∥ b)", "relative_intensity": 0, "raman_active": false, "kinetic_energy": "C 50%, H 41%"}, {"frequency_cm-1": 1263, "symmetry": "B3g", "relative_intensity": null, "raman_active": true, "kinetic_energy": "C 76%", "motion": "stretches C–C symmetrically"}, {"frequency_cm-1": 1265, "symmetry": "Ag", "relative_intensity": null, "raman_active": true, "kinetic_energy": "C 76%", "motion": "stretches C–C symmetrically"}, {"frequency_cm-1": 1353, "symmetry": "B2g", "relative_intensity": null, "raman_active": true, "kinetic_energy": "H 77%, C 21%", "motion": "bends C₆H₈N₂ groups"}, {"frequency_cm-1": 1356, "symmetry": "B1g", "relative_intensity": null, "raman_active": true, "kinetic_energy": "H 77%, C 21%", "motion": "bends C₆H₈N₂ groups"}, {"frequency_cm-1": 1395, "symmetry": "Au", "relative_intensity": null, "raman_active": false, "kinetic_energy": "C 91%", "motion": "stretches C–C antisymmetrically"}, {"frequency_cm-1": 1396, "symmetry": "B3u (∥ a)", "relative_intensity": 0, "raman_active": false, "kinetic_energy": "C 90%", "motion": "stretches C–C antisymmetrically"}, {"frequency_cm-1": 1484, "symmetry": "Au", "relative_intensity": null, "raman_active": false, "kinetic_energy": "C 68%, H 29%", "motion": "stretches C–C"}, {"frequency_cm-1": 1486, "symmetry": "B3u (∥ a)", "relative_intensity": 0, "raman_active": false, "kinetic_energy": "C 67%, H 30%", "motion": "stretches C–C"}, {"frequency_cm-1": 1543, "symmetry": "B1u (∥ c)", "relative_intensity": 24, "raman_active": false, "kinetic_energy": "C 63%, H 35%", "motion": "stretches C–C"}, {"frequency_cm-1": 1549, "symmetry": "B2u (∥ b)", "relative_intensity": 4, "raman_active": false, "kinetic_energy": "C 64%, H 35%", "motion": "stretches C–C"}, {"frequency_cm-1": 1608, "symmetry": "B1u (∥ c)", "relative_intensity": 3, "raman_active": false, "kinetic_energy": "H 91%", "motion": "bends C₆H₈N₂ groups"}, {"frequency_cm-1": 1609, "symmetry": "B3g", "relative_intensity": null, "raman_active": true, "kinetic_energy": "H 91%", "motion": "bends C₆H₈N₂ groups"}, {"frequency_cm-1": 1613, "symmetry": "Ag", "relative_intensity": null, "raman_active": true, "kinetic_energy": "H 90%", "motion": "bends C₆H₈N₂ groups"}, {"frequency_cm-1": 1614, "symmetry": "B2u (∥ b)", "relative_intensity": 21, "raman_active": false, "kinetic_energy": "H 90%", "motion": "bends C₆H₈N₂ groups"}, {"frequency_cm-1": 1633, "symmetry": "B2g", "relative_intensity": null, "raman_active": true, "kinetic_energy": "C 91%", "motion": "stretches C–C"}, {"frequency_cm-1": 1634, "symmetry": "B1g", "relative_intensity": null, "raman_active": true, "kinetic_energy": "C 90%", "motion": "stretches C–C"}, {"frequency_cm-1": 1652, "symmetry": "B3g", "relative_intensity": null, "raman_active": true, "kinetic_energy": "C 89%", "motion": "stretches C–C"}, {"frequency_cm-1": 1653, "symmetry": "Ag", "relative_intensity": null, "raman_active": true, "kinetic_energy": "C 89%", "motion": "stretches C–C"}, {"frequency_cm-1": 3172, "symmetry": "B2g", "relative_intensity": null, "raman_active": true, "kinetic_energy": "H 92%", "motion": "stretches C–H"}, {"frequency_cm-1": 3172, "symmetry": "B1g", "relative_intensity": null, "raman_active": true, "kinetic_energy": "H 92%", "motion": "stretches C–H"}, {"frequency_cm-1": 3180, "symmetry": "B1u (∥ c)", "relative_intensity": 0, "raman_active": false, "kinetic_energy": "H 92%", "motion": "stretches C–H"}, {"frequency_cm-1": 3180, "symmetry": "B2u (∥ b)", "relative_intensity": 0, "raman_active": false, "kinetic_energy": "H 92%", "motion": "stretches C–H"}, {"frequency_cm-1": 3183, "symmetry": "Au", "relative_intensity": null, "raman_active": false, "kinetic_energy": "H 91%", "motion": "stretches C–H"}, {"frequency_cm-1": 3183, "symmetry": "B3u (∥ a)", "relative_intensity": 0, "raman_active": false, "kinetic_energy": "H 91%", "motion": "stretches C–H"}, {"frequency_cm-1": 3194, "symmetry": "B3g", "relative_intensity": null, "raman_active": true, "kinetic_energy": "H 92%", "motion": "stretches C–H"}, {"frequency_cm-1": 3194, "symmetry": "Ag", "relative_intensity": null, "raman_active": true, "kinetic_energy": "H 92%", "motion": "stretches C–H"}, {"frequency_cm-1": 3420, "symmetry": "B1u (∥ c)", "relative_intensity": 11, "raman_active": false, "kinetic_energy": "H 96%", "motion": "stretches N–H symmetrically"}, {"frequency_cm-1": 3421, "symmetry": "B3g", "relative_intensity": null, "raman_active": true, "kinetic_energy": "H 96%", "motion": "stretches N–H symmetrically"}, {"frequency_cm-1": 3423, "symmetry": "B2u (∥ b)", "relative_intensity": 33, "raman_active": false, "kinetic_energy": "H 96%", "motion": "stretches N–H symmetrically"}, {"frequency_cm-1": 3423, "symmetry": "Ag", "relative_intensity": null, "raman_active": true, "kinetic_energy": "H 96%", "motion": "stretches N–H symmetrically"}, {"frequency_cm-1": 3494, "symmetry": "Au", "relative_intensity": null, "raman_active": false, "kinetic_energy": "H 91%", "motion": "stretches N–H antisymmetrically"}, {"frequency_cm-1": 3494, "symmetry": "B2g", "relative_intensity": null, "raman_active": true, "kinetic_energy": "H 91%", "motion": "stretches N–H antisymmetrically"}, {"frequency_cm-1": 3496, "symmetry": "B3u (∥ a)", "relative_intensity": 46, "raman_active": false, "kinetic_energy": "H 91%", "motion": "stretches N–H antisymmetrically"}, {"frequency_cm-1": 3496, "symmetry": "B1g", "relative_intensity": null, "raman_active": true, "kinetic_energy": "H 91%", "motion": "stretches N–H antisymmetrically"}]}, "structure": {"cell": {"a": 6.426, "b": 7.149, "c": 16.232}, "sites": [["N", "8f", 0, 0.1974, 0.1502], ["H", "16h", 0.1283, 0.2799, 0.1565], ["H", "16h", 0.1678, 0.4084, 0.5654], ["Ni", "4c", 0, 1.0182, 0.25], ["C", "8f", 0, 0.1006, 0.0734], ["C", "16h", 0.1873, 0.0498, 0.0366], ["O", "8f", 0, 0.2414, 0.6771], ["O", "8g", 0.1829, 0.5064, 0.25], ["S", "4c", 0, 0.633, 0.25]], "relaxed_in": "r²SCAN+rVV10", "starting_structure": "a measured one from the Crystallography Open Database"}, "ground_state": {"method": "r²SCAN+rVV10", "program": "dft", "energy_above_hull_meV_per_atom": 160, "magnetic_order": "antiferromagnetic"}, "notes_on_the_results": {"notes": ["The second strongest line, at 1075 cm⁻¹, is 92% as strong as the strongest, so a small error could make them change places.", "The Born charges, as means over directions and each element's atoms, are −0.89 for N, 0.25 for H, 2.06 for Ni, 0.06 for C, −1.60 for O and 3.80 for S. A line's dipole needn't follow from the mean Born charges, since their principal values run from −1.68 to −0.44 for N, from −0.23 to 1.42 for C and from −2.88 to −0.95 for O.", "The lowest vibration at Γ, at 27 cm⁻¹, is too near zero to tell whether the crystal would distort."]}, "run_times": {"this_property": ["r²SCAN+rVV10 finite-difference Γ-point phonons with their ground state (88 atoms, 24 k-points, spin-polarised): 67 min on 16 vCPUs (Intel Xeon).", "r²SCAN+rVV10 single point with Berry-phase polarisation, 71 runs (88 atoms, 36 k-points, spin-polarised): 36 s to 3.2 min each on 16 vCPUs, summing to 1.7 h.", "HSE06 single point (88 atoms, 8 k-points, spin-polarised): 5.1 min on 16 vCPUs (Intel Xeon).", "HSE06 DFPT permittivity and Born charges with their ground state (88 atoms, 8 k-points, further k-points of its own for the field's response, spin-polarised): 16 min on 32 vCPUs (AMD EPYC).", "Together these used 55 vCPU-hours."]}}